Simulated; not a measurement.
{"formula": "FeNiPd", "space_group": "C2/m", "property": "plasma frequency and Fermi velocity", "method": {"name": "r²SCAN", "program": "The DFT code and BoltzTraP2 26.3.1", "known_error": "In our tests on 28 metals, its plasma frequencies missed the measured ones by 13% in the median and were mostly too high, most of all in the magnets Fe and FeSn, at 1.7 and 2.6 times the measured."}, "notes": ["BoltzTraP2 interpolated the bands from 741 irreducible k-points. The sums over the Fermi surface are at 300 K, without spin–orbit coupling. The plasma frequency is Drude's, unscreened. All electrons are taken to have one mean free path λ, which isn't calculated. Correlations that make electrons heavier are left out.", "These are the figures of the magnetic order that is given, and can change much with that order.", "The remaining notes are on the crystal's structure and ground state.", "r²SCAN puts the magnetic metals Cr, Fe and Co too low in energy beside many of their compounds, so one that has been made can seem unstable, most of all where that element is among its competing phases.", "r²SCAN can give a metal moments that are too large, or that the real one lacks, and can choose the wrong order."], "values": {"plasma_frequency_eV": 5.63, "rms_fermi_velocity_1e5_m_per_s": 5.02, "resistivity_times_mean_free_path_1e-16_ohm_m2": 10.5, "lowest_plasma_frequency_eV": 5.35, "highest_plasma_frequency_eV": 6.08, "resistivity_times_mean_free_path_along_best_axis_1e-16_ohm_m2": 8.66, "resistivity_times_mean_free_path_along_worst_axis_1e-16_ohm_m2": 13.1, "spin_polarisation_of_current_percent": 63}, "structure": {"cell": {"a": 8.494, "b": 3.548, "c": 5.329, "beta": 109.28}, "sites": [["Fe", "4i", 0.0022, 0, 0.2648], ["Ni", "4i", 0.3408, 0, 0.4276], ["Pd", "4i", 0.3327, 0, 0.9034]], "relaxed_in": "r²SCAN", "starting_structure": "a calculated one from the Alexandria database"}, "ground_state": {"method": "r²SCAN", "program": "dft", "energy_above_hull_meV_per_atom": 57, "magnetic_order": "ferromagnetic"}, "notes_on_the_results": {"notes": ["The plasma frequency is 6.08 eV at 4° from c, 5.42 along b and 5.35 at 4° from the normal to the bc plane, with a root mean square of 5.63.", "The resistivity times λ is 8.66 × 10⁻¹⁶ Ω m² at 2° from c, 10.7 along b and 13.1 at 2° from the normal to the bc plane, with a harmonic mean of 10.5.", "The mean plasma frequency is 5.09 eV for the majority spin and 2.41 eV for the minority spin, which add in squares. In these sums the two spins have 0.13 and 0.48 states per eV and atom, with root-mean-square velocities of 9.77 and 2.42 × 10⁵ m/s. With one relaxation time, the current's spin polarisation is 63%, in favour of the majority spin."]}, "run_times": {"this_property": ["r²SCAN single point with band energies, 4 runs (6 atoms, 1,280 k-points, spin-polarised): from 22 s (bands at 371 k-points) to 27 s (bands at 320 k-points) on 16 vCPUs (AMD EPYC), summing to 97 s.", "BoltzTraP2, band interpolation and Boltzmann transport, 2 runs (6 atoms, 11 bands): 22 s (262 irreducible k-points) and 23 s (741 irreducible k-points) on 4 vCPUs (AMD EPYC).", "Together these used 29 vCPU-minutes."]}}